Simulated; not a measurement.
{"conductor": "NiAl (CsCl type)", "space_group": "Pm-3m (221)", "shape": "a free-standing (100) film with both faces ending in Al", "atoms_in_the_bare_cut's_repeat": "Al2Ni", "nominal_thickness_nm_at_r²SCAN's_lattice": 0.43, "series": ["The (100) films of NiAl (CsCl type) with both faces ending in Al"], "about": "The ballistic conductance counts the channels that are open along the current, with the atoms at rest. It's the most that this perfect periodic structure could pass, with ideal contacts, and isn't a resistivity: a real line conducts far less once it's longer than a mean free path, and roughness can scatter its surface's states most.", "method": "Plane-wave PAW DFT in VASP, in r²SCAN, PBEsol and RPBE, at 450 eV, with the datasets Al and Ni, about 15 Å of vacuum and no dipole correction. The structure is r²SCAN's, and in PBEsol and RPBE it's scaled evenly to that method's own bulk volume, without being relaxed again. The self-consistent run, which gives the work function, has a Gaussian smearing of 0.06 eV, and k-points that span 60 Å or more. In its fixed potential we took the bands and their slopes at 352 k-points in r²SCAN, on a mesh that is 2 times as fine near the Fermi level. Our own script then continued each level linearly across its cell of that mesh, found the chemical potential at 300 K, and averaged the number of open channels over the electrons' energies. The bulk's values are calculated likewise, along the same direction. The nominal thickness is that of a layer that holds the conductor's atoms at the bulk's mean volume for an atom. The excess energy is at 0 K, over as much of the bulk crystal as its atoms make, with the rest as Al metal. That is a lower bound, as the conductor may form a richer compound before it can stand beside that element. 1 fΩ m² is 10⁻¹⁵ Ω m², and one quantum is 77.5 µS.", "structure_found_by": "It's a flat cut through the crystal. It keeps r²SCAN's bulk lattice along its plane, in the shortest repeat. PBEsol relaxed all its atoms, both as cut and from a shaken start with no symmetry. The shaken one ended no lower, to within 4 meV, so r²SCAN then relaxed the other. Longer repeats and other packings weren't searched, so it needn't be the lowest form, and a real film might reconstruct or break up. r²SCAN's relaxation has 0.1 eV of smearing, and k-points that span 40 Å or more. With those it also tried a start with parallel moments. No moment of 0.1 μB stayed that lowers the cell by 3 meV, so the final runs start with no spin.", "tests": "Our sums gave free electrons' exact conductance within 1% in one, two and three dimensions, but they can miscount at a node or a small gap, usually upwards, unless the mesh there is very fine. Several metals' bulk conductances are within about 1% of those that a second code, our DFT code, gave by another method, and CoSi's and CuAl2's within 3%. A finer mesh moved most tested bulks' by at most about 1%. In seven films, of Cu, Ru, Mo, NiAl, MoP, CoSi and NbAs, a cutoff of 600 eV, 5 Å more vacuum, denser k-points or a finer mesh for the bands moved r²SCAN's conductance by at most 1.1%, its excess energy by 0.4% and its work function by 0.03 eV (0.7%). ", "lab_check": "The conductance hasn't been checked against measurements. The work functions missed our check, on 24 clean faces of ten elements, in films of 1.5 nm or more, against Derry, Kern and Worth's recommended values (as arXiv:1902.07811 quotes them). On average r²SCAN's were 0.28 eV (5.9%) off, PBEsol's 0.20 eV (4.2%) and RPBE's 0.41 eV (8.7%), mostly too low, where our mark was 5%. Their changes between faces were 38 to 43% off, against a mark of 35%, though about 89% had the right sign.", "results": {"r²SCAN": {"ballistic_conductance_along": {"[010]": {"in_quanta_of_2e2_over_h_per_nm_of_width": 8.43, "per_area_of_the_cross_section_per_fOhm_m2": 1.52, "the_bulk's_per_fOhm_m2": 0.988, "over_the_bulk's": 1.54, "quanta_with_the_chemical_potential_shifted_by_eV": {"-0.2": 7.36, "-0.1": 8.05, "+0.1": 8.65, "+0.2": 8.84}, "conductivity_over_the_bulk's_if_all_states_had_one_lifetime": 1.54}, "[011]": {"in_quanta_of_2e2_over_h_per_nm_of_width": 8.52, "per_area_of_the_cross_section_per_fOhm_m2": 1.54, "the_bulk's_per_fOhm_m2": 1.03, "over_the_bulk's": 1.5, "quanta_with_the_chemical_potential_shifted_by_eV": {"-0.2": 7.27, "-0.1": 8.14, "+0.1": 8.74, "+0.2": 8.83}, "conductivity_over_the_bulk's_if_all_states_had_one_lifetime": 1.54}}, "density_of_states_at_the_chemical_potential_per_eV_and_atom_of_the_conductor": 0.549, "the_bulk's_density_of_states": 0.391, "work_function_eV": 4.13, "excess_energy_eV_per_atom": 0.492, "excess_energy_per_nominal_surface_J_m2": 1.45}, "PBEsol": {"lengths_scaled_by": 1.0003, "ballistic_conductance_along": {"[010]": {"in_quanta_of_2e2_over_h_per_nm_of_width": 8.31, "per_area_of_the_cross_section_per_fOhm_m2": 1.5, "the_bulk's_per_fOhm_m2": 0.995, "over_the_bulk's": 1.51, "quanta_with_the_chemical_potential_shifted_by_eV": {"-0.2": 7.27, "-0.1": 7.94, "+0.1": 8.58, "+0.2": 8.77}, "conductivity_over_the_bulk's_if_all_states_had_one_lifetime": 1.46}, "[011]": {"in_quanta_of_2e2_over_h_per_nm_of_width": 8.41, "per_area_of_the_cross_section_per_fOhm_m2": 1.52, "the_bulk's_per_fOhm_m2": 1.03, "over_the_bulk's": 1.47, "quanta_with_the_chemical_potential_shifted_by_eV": {"-0.2": 7.09, "-0.1": 7.96, "+0.1": 8.66, "+0.2": 8.72}, "conductivity_over_the_bulk's_if_all_states_had_one_lifetime": 1.46}}, "density_of_states_at_the_chemical_potential_per_eV_and_atom_of_the_conductor": 0.581, "the_bulk's_density_of_states": 0.401, "work_function_eV": 4.17, "excess_energy_eV_per_atom": 0.495, "excess_energy_per_nominal_surface_J_m2": 1.45}, "RPBE": {"lengths_scaled_by": 1.0186, "ballistic_conductance_along": {"[010]": {"in_quanta_of_2e2_over_h_per_nm_of_width": 7.99, "per_area_of_the_cross_section_per_fOhm_m2": 1.42, "the_bulk's_per_fOhm_m2": 0.966, "over_the_bulk's": 1.47, "quanta_with_the_chemical_potential_shifted_by_eV": {"-0.2": 7.06, "-0.1": 7.73, "+0.1": 8.26, "+0.2": 8.7}, "conductivity_over_the_bulk's_if_all_states_had_one_lifetime": 1.41}, "[011]": {"in_quanta_of_2e2_over_h_per_nm_of_width": 8.01, "per_area_of_the_cross_section_per_fOhm_m2": 1.42, "the_bulk's_per_fOhm_m2": 0.997, "over_the_bulk's": 1.42, "quanta_with_the_chemical_potential_shifted_by_eV": {"-0.2": 6.83, "-0.1": 7.71, "+0.1": 8.18, "+0.2": 8.56}, "conductivity_over_the_bulk's_if_all_states_had_one_lifetime": 1.41}}, "density_of_states_at_the_chemical_potential_per_eV_and_atom_of_the_conductor": 0.608, "the_bulk's_density_of_states": 0.425, "work_function_eV": 4.08, "excess_energy_eV_per_atom": 0.431, "excess_energy_per_nominal_surface_J_m2": 1.22}}, "agreement_on_the_conductance_per_area": {"[010]": {"range_across_methods_as_percent_of_their_mean": 7, "it_is": "above the bulk's in every method"}, "[011]": {"range_across_methods_as_percent_of_their_mean": 8, "it_is": "above the bulk's in every method"}}, "inside_the_film": {"about": "In r²SCAN. The shares of the conductance along [010] weigh each state by its projections on the atoms' spheres, which favour d orbitals.", "layers": 3, "spacings_of_the_top_layers_in_the_bulk_and_here_A": [[1.431, 1.413], [1.431, 1.413]], "percent_of_the_conductance_by_layer_from_the_top": [["Al", 14.7], ["Ni", 70.5], ["Al", 14.7]]}, "structure_in_r²SCAN": {"repeat_A": [[2.8616, 0.0, 0.0], [0.0, 2.8616, 0.0]], "currents'_directions": {"[010]": [1.0, 0.0, 0.0], "[011]": [0.707, 0.707, 0.0]}, "atoms_A": [["Al", 1.431, 1.431, 7.537], ["Ni", 2.862, 2.862, 8.95], ["Al", 1.431, 1.431, 10.363]]}, "run_times": ["r²SCAN relaxation of a bulk crystal, in VASP, 4 runs (1 to 2 atoms): 11 to 28 s each on 16 vCPUs (AMD EPYC).", "r²SCAN bands of a bulk crystal, in VASP (2 atoms): 209 s on 16 vCPUs (AMD EPYC).", "PBEsol relaxation of a bulk crystal, in VASP, 4 runs (1 to 2 atoms): 6 to 8 s each on 16 vCPUs (AMD EPYC).", "PBEsol bands of a bulk crystal, in VASP (2 atoms): 84 s on 16 vCPUs (AMD EPYC).", "RPBE relaxation of a bulk crystal, in VASP, 4 runs (1 to 2 atoms): 6 to 10 s each on 16 vCPUs (AMD EPYC).", "RPBE bands of a bulk crystal, in VASP (2 atoms): 85 s on 16 vCPUs (AMD EPYC).", "PBEsol relaxation of a film, in VASP, 2 runs (3 atoms): 23 to 68 s each on 16 vCPUs (AMD EPYC).", "r²SCAN relaxation of a film, in VASP (3 atoms): 51 s on 16 vCPUs (AMD EPYC).", "r²SCAN single point of a film, in VASP (3 atoms): 78 s on 16 vCPUs (AMD EPYC).", "r²SCAN bands of a film, in VASP (3 atoms): 214 s on 16 vCPUs (Intel Xeon).", "r²SCAN single point of a bulk crystal, in VASP, 2 runs (1 to 2 atoms): 20 to 59 s each on 16 vCPUs (AMD EPYC).", "PBEsol bands of a film, in VASP (3 atoms): 91 s on 16 vCPUs (Intel Xeon).", "PBEsol single point of a bulk crystal, in VASP, 2 runs (1 to 2 atoms): 5 to 14 s each on 16 vCPUs (AMD EPYC).", "RPBE bands of a film, in VASP (3 atoms): 106 s on 16 vCPUs (AMD EPYC).", "RPBE single point of a bulk crystal, in VASP, 2 runs (1 to 2 atoms): 26 to 37 s each on 16 vCPUs (AMD EPYC)."]}